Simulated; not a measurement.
{"formula": "CrV3O9", "space_group": "C2/c", "property": "altermagnetism and spin splitting", "method": {"name": "r²SCAN+U (U = 1 eV on Cr and 1 eV on V)", "program": "dft", "known_error": "Its classing of a given order agreed with a second analysis for all 137 antiferromagnets in our tests, and r²SCAN overstated the largest splitting by 40% in the one metal that we set against photoemission (Yang et al., arXiv:2405.12575)."}, "notes": ["A mean splitting is over a k-mesh with points where symmetry allows no splitting, which in our tests made it typically 5% too low, and can hide most of a small one.", "The remaining notes are on the crystal's structure and ground state.", "In our tests on oxides, the gap in r²SCAN with a U missed measured ones by 0.5 eV on average, and was about as often too wide as too narrow.", "r²SCAN+U can choose the wrong magnetic order, or give one to a crystal that really has none."], "values": {"is_altermagnet": true, "largest_spin_moment_within_a_sphere_μB": 2.34, "wave_type": "d", "mean_splitting_in_the_top_1_eV_of_filled_states_eV": 0.036, "mean_splitting_in_the_bottom_1_eV_of_empty_states_eV": 0.031, "largest_splitting_in_those_filled_states_eV": 0.164, "is_clearly_below_other_sorts_of_order": true, "best_other_order_less_best_altermagnet_meV_per_magnetic_atom": 0.6}, "structure": {"cell": {"a": 13.934, "b": 6.939, "c": 9.947, "beta": 125.88}, "sites": [["Cr", "4c", 0.25, 0.25, 0], ["V", "4e", 0, 0.4809, 0.25], ["V", "8f", 0.1233, 0.1024, 0.1819], ["O", "4a", 0, 0, 0], ["O", "8f", 0.0745, 0.3309, 0.1967], ["O", "8f", 0.1003, 0.3832, 0.9093], ["O", "8f", 0.1645, 0.0346, 0.8443], ["O", "8f", 0.2339, 0.1266, 0.1638]], "relaxed_in": "r²SCAN+U (U = 1 eV on Cr and 1 eV on V)", "starting_structure": "a calculated one from the Alexandria database"}, "ground_state": {"method": "r²SCAN+U", "program": "dft", "energy_above_hull_meV_per_atom": 16, "magnetic_order": "antiferromagnetic"}, "notes_on_the_results": {"notes": ["In the calculated order, spins are opposed in all of the Cr–Cr pairs at 5.71 Å and in all at 6.06 Å. The real crystal's pattern can be another.", "It is an altermagnet, of d-wave type. No translation or inversion takes one spin's atoms to the other's, but a twofold rotation does. So the two spins' bands are split, with a sign that changes across two surfaces through Γ. Of the orders that were searched, the best that isn't an altermagnet lies 0.6 meV per Cr higher. That compares the best order of each sort on the structure and k-points of the search's rougher runs, and so leaves out what each gains by relaxing. An order that alternates from cell to cell is no altermagnet. For each of the 5 distinct ways to double the cell, the one that is most like this order was also run, with no atom moved from this order's own relaxed structure. The lowest of those, which alternates across the (1 1 −1) planes, lies 0.9 meV per Cr higher. The energy that is given for the best other order counts the lowest of the doubled cells too.", "The splittings leave out spin–orbit coupling, and are between each band and the same band of the other spin at its k-point. The largest splitting found in the top 1 eV of the filled states is 0.16 eV, between −0.28 and −0.12 eV from the valence top, at the zone-boundary point k = (0.5, 0.5, 0). Bands are paired in order of energy, which understates a splitting where they cross. Here k is in the reciprocal axes of the conventional cell."]}, "run_times": {"this_property": ["r²SCAN+U single point, 6 runs (spin-polarised): from 36 s (26 atoms, 96 k-points) to 2.6 min (52 atoms, 48 k-points) on 16 vCPUs (AMD EPYC), summing to 8.9 min."]}}